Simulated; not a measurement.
{"formula": "Au3ScO6", "space_group": "P-1", "property": "band gap under pressure", "method": {"name": "r²SCAN, from cells of slightly less and more volume with the shape and atoms relaxed, at 0 K", "program": "dft", "known_error": "In our tests of r²SCAN on nine mostly stiff crystals without moments, the gap's dE/d ln V was on average 1.0 eV from the measured one and its dE/dP 7 meV per GPa, though a soft crystal's error per GPa can be many times that."}, "notes": ["The slopes leave out spin–orbit coupling, which can change them.", "The remaining notes are on the crystal's structure and ground state.", "In our tests on compounds of Rh, Ir, Pd, Pt or Au with oxygen or a halogen, the gap in r²SCAN was typically 30 to 50% narrower than HSE06's, which may itself be too wide."], "caution": "Some of these results are doubtful; see the notes after them.", "values": {"gap_slope_with_pressure_meV_per_GPa": null, "gap_slope_with_log_volume_eV": null, "least_direct_gap_slope_with_log_volume_eV": -7.62, "hydrostatic_bulk_modulus_GPa": 90.8}, "structure": {"cell": {"a": 4.367, "b": 5.727, "c": 5.832, "alpha": 67.9, "beta": 87.1, "gamma": 90.82}, "sites": [["Au", "1a", 0, 0, 0], ["Au", "1e", 0.5, 0.5, 0], ["Au", "1f", 0.5, 0, 0.5], ["Sc", "1g", 0, 0.5, 0.5], ["O", "2i", 0.1793, 0.1435, 0.6517], ["O", "2i", 0.2393, 0.6884, 0.154], ["O", "2i", 0.3172, 0.6549, 0.6745]], "relaxed_in": "r²SCAN", "starting_structure": "a guess, made by putting other elements into another crystal's structure, and relaxing or resizing it with learned potentials"}, "ground_state": {"method": "r²SCAN", "program": "dft", "energy_above_hull_meV_per_atom": 0, "band_gap_eV": 1.28, "band_gap_with_spin_orbit_eV": 1.26, "magnetic_order": "none"}, "notes_on_the_results": {"notes": ["With 2% less and more volume (steps of 0.02 in ln V), and the shape and atoms relaxed, the pressure changes by +1.85 and −1.78 GPa, which is a bulk modulus of 90.8 GPa. Each 1% of volume changes a by 0.70%, b by 0.28% and c by −0.14%, and the angles too.", "The r²SCAN gap changes by +105 meV when squeezed and by −126 meV when stretched. Those make no single slope, as the bottom of the conduction bands moves to another k-point when stretched. The squeezed side alone gives a dE/d ln V of −5.26 eV and the stretched side −6.28, and neither counts as a result.", "The least direct gap changes by +157 meV when squeezed and by −147 meV when stretched, so its dE/d ln V is −7.62 eV and its dE/dP is 83.9 meV per GPa."]}, "run_times": {"this_property": ["r²SCAN relaxation in a fixed cell, 11 runs (10 atoms, 315 k-points): from 12 s (1 step) to 29 s (4 steps) on 16 vCPUs (AMD EPYC), summing to 3.9 min.", "r²SCAN single point with band energies, 3 runs (10 atoms, 72 k-points): from 17 s to 20 s (both of those: bands at 118 k-points) on 4 vCPUs (AMD EPYC), summing to 55 s.", "Together these used 66 vCPU-minutes."]}}